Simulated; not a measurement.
{"formula": "Sm2Fe12P7", "space_group": "P-6", "property": "vacancy", "of": {"defect": "Fe vacancy", "charge": 0}, "method": {"name": "r²SCAN supercell, relaxed in a fixed cell", "program": "our DFT code", "known_error": "In 25 pure metals the vacancy's energy was 0.3 eV from the measured one on average and up to 1.1 eV off; no alloy or metallic compound was checked, and of magnetic compounds only two oxides, whose O vacancies were 0.3 and 0.9 eV too high."}, "notes": ["An element's sites are numbered in the order in which the structure lists them.", "The remaining notes are on the crystal's structure and ground state.", "Sm is calculated as trivalent, with its 4f electrons held in the core, so their moment and levels are left out. Its PAW file is pslibrary's, regenerated with an added f projector that was set by agreement with VASP.", "r²SCAN puts the magnetic metals Cr, Fe and Co too low in energy beside many of their compounds, so one that has been made can seem unstable, most of all where that element is among its competing phases.", "r²SCAN can give a metal moments that are too large, or that the real one lacks, and can choose the wrong order."], "caution": "The crystal's structure or ground state is in some doubt; see the notes after the results.", "structure": {"cell": {"a": 9.334, "c": 3.6}, "sites": [["Sm", "1a", 0, 0, 0], ["Sm", "1d", "1/3", "2/3", 0.5], ["Fe", "3j", 0.0945, 0.3789, 0], ["Fe", "3j", 0.3967, 0.2211, 0], ["Fe", "3k", 0.0618, 0.7704, 0.5], ["Fe", "3k", 0.5439, 0.1147, 0.5], ["P", "1e", "2/3", "1/3", 0], ["P", "3j", 0.0712, 0.6183, 0], ["P", "3k", 0.2671, 0.0597, 0.5]], "relaxed_in": "r²SCAN", "starting_structure": "a calculated one from the Materials Project"}, "values": {"formation_energy_with_its_atom_put_in_its_element_eV": null, "element_as": null, "change_of_net_moment_without_4f_moments_muB": null}, "ground_state": {"method": "r²SCAN", "program": "our DFT code", "energy_above_hull_meV_per_atom": 51, "magnetic_order_without_4f_moments": "antiferromagnetic", "kind_of_order_is_decided_in_this_method": false}, "notes_on_the_results": {"notes": ["Its energy isn't settled. It changes the moments of atoms over 5.2 Å away by up to 0.3 μB, so the supercell has left the crystal's magnetic state. In a supercell of 126 atoms that repeats every 9.3 Å, the calculation gave 0.47 eV for the vacancy on Fe1, against ferromagnetic bcc Fe (space group Im-3m). The cell's net moment changed by 4.85 μB. A lone vacancy's energy in this crystal may be very different, so nothing here counts as a value. A learned potential (PET-OMat) gave DFT its first guess.", "The remaining notes are on the crystal's structure and ground state.", "The magnetic order is undecided, since the lowest states are too close to rank with confidence.", "A non-collinear magnetic order, of which none was calculated, is likely to be lower.", "In its magnetic order, a distortion strains the crystal by up to 0.3% and shifts atoms by up to 0.07 Å, which is averaged out in the structure that is given."]}, "run_times": {"this_property": ["Choice of a supercell: 2 s on 16 vCPUs (AMD EPYC).", "The learned potential PET-OMat, relaxations of a supercell with a vacancy (125 atoms, 12 defect positions): 7.1 min on 16 vCPUs (AMD EPYC).", "Our DFT code, r²SCAN relaxation in a fixed cell, 13 runs (12 k-points, spin-polarised): from 6.5 min (125 atoms, 7 steps) to 17 min (126 atoms, 6 steps) on 16 vCPUs, summing to 2.2 h.", "Our DFT code, r²SCAN single point, 14 runs (spin-polarised): from 35 s (42 atoms, 36 k-points) to 5.6 min (125 atoms, 12 k-points) on 16 vCPUs, summing to 60 min.", "Our DFT code, r²SCAN single point, 9 runs (90 k-points, spin-polarised): from 11 min to 30 min (both of those: 125 atoms) on 32 vCPUs, summing to 3.2 h.", "Together these used 157 vCPU-hours.", "Its runs, timed or not, include those on the perfect crystal, but not any shared ones behind its element's energy."]}}